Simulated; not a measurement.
{"formula": "SrAu2Ge2", "space_group": "P4/nmm", "property": "Mössbauer parameters", "of": {"nucleus": "197Au"}, "method": {"name": "r²SCAN", "program": "dft", "known_error": "Those of linear gold(I) were 11 to 38% too small, and those of square-planar gold(III) up to 1.9 mm/s off, most of all where the measured one is near zero."}, "notes": ["Spin–orbit coupling is left out, which can move the gradients at and beside Au. In our tests it moved some heavy elements' by next to nothing, and Bi's in Bi₂Se₃ by over half.", "The line was fitted to shifts from −1.47 to +2.45 mm/s, so one outside that range may be further off."], "caution": "Some of these results are doubtful; see the notes after them.", "structure": {"origin_choice": 2, "cell": {"a": 4.492, "c": 10.66}, "sites": [["Sr", "2c", 0.25, 0.25, 0.2462], ["Au", "2a", 0.75, 0.25, 0], ["Au", "2c", 0.25, 0.25, 0.6301], ["Ge", "2b", 0.75, 0.25, 0.5], ["Ge", "2c", 0.25, 0.25, 0.8692]], "relaxed_in": "r²SCAN", "starting_structure": "a calculated one from the Open Quantum Materials Database"}, "values": {"sites": {"Au1": {"isomer_shift_mm_per_s": null, "quadrupole_splitting_mm_per_s": -0.5, "Vzz_1e21_V_per_m2": -4.7, "asymmetry": 0, "Vzz_axis": "along c"}, "Au2": {"isomer_shift_mm_per_s": null, "quadrupole_splitting_mm_per_s": -0.42, "Vzz_1e21_V_per_m2": -4.0, "asymmetry": 0, "Vzz_axis": "along c (towards a neighbouring Ge)"}}}, "ground_state": {"method": "r²SCAN", "program": "dft", "energy_above_hull_meV_per_atom": 0, "magnetic_order": "none"}, "notes_on_the_results": {"notes": ["The parameters are for atoms at rest. Velocities are for the γ ray of 77.3 keV. The splitting has the sign of eQVzz, for the ground level's tabulated quadrupole moment Q of +547 mb (Stone, IAEA, INDC(NDS)-0833, 2021). A site's number counts its element's sites in the structure's order.", "At Au1 the isomer shift comes out as +2.33 mm/s.", "At Au2 the isomer shift comes out as +3.72 mm/s.", "At Au2, a coarser mesh of k-points changes the quadrupole splitting by 0.03 mm/s.", "By Löwdin's projections in the DFT code, Au1's d orbitals hold 9.61 electrons, and dxy + dx²−y² − (dxz + dyz)/2 − dz² is +0.02, with z along the axis of Vzz; Au2's d orbitals hold 9.54 electrons, and dxy + dx²−y² − (dxz + dyz)/2 − dz² is 0.00, with z along the axis of Vzz. These counts move charge from anions to cations, so they compare only between sites with like neighbours, and to about 0.03 electron. A positive imbalance makes Vzz more positive, but uneven p orbitals, which aren't counted, often outweigh it.", "The isomer shift is against a source in Pt, from the density at the nucleus by a straight line that is fitted to the measured shifts of 12 sites. It misses those by nearly a fifth of their range, so the shift isn't given as a value."]}, "run_times": {"this_property": ["r²SCAN single point with electric field gradients (10 atoms, 1,960 k-points): 75 s on 4 vCPUs (Intel Xeon).", "r²SCAN single point with electric field gradients on a coarser k-mesh as a check (10 atoms, 864 k-points): 51 s on 4 vCPUs (Intel Xeon).", "r²SCAN single point (10 atoms, 384 k-points): 27 s on 4 vCPUs (AMD EPYC).", "Together these used 10 vCPU-minutes."]}}